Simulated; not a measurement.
{"formula": "Zn13Al16", "space_group": "I-43m", "property": "orbital make-up of the electronic states", "method": {"name": "r²SCAN, with Löwdin's projections of the states", "program": "our DFT code", "known_error": "In our tests on 61 crystals, our DFT code and VASP agreed within 0.05 eV on a centre and 1 point on a share nine times in ten, but another choice of orbitals often changes a share by 10 to 60% of itself, and typically moves a centre by 0.1 eV, or by 0.3 for an early metal's d and 0.7 for a metal's p."}, "notes": ["Our DFT code projects the states on free atoms' orbitals, made orthogonal by Löwdin's method, and our own script averages over energy, so counts and shares are approximate.", "A shell's centre is the mean energy of the middle 80% of its filled states, over all its element's atoms, and its marks are the means around their 10% and 90% points. Its count includes its share of the bonds, so a formally empty shell has one too.", "In our tests against measurement (in arXiv:1505.05245 and arXiv:2007.11150), r²SCAN put the d states of Zn and Cd 1.6 to 3.2 eV too high.", "Energies are from the Fermi level, and states are counted down to −17 eV. A shell may have gaps between its marks, so its centre is a mean and needn't be a level. Weight in a distant band can pull a mark far out, and the centre too.", "Densities of states are of both spins, and are converged to about 5%, except beside narrow peaks and in dips. Those at the Fermi level are averaged over about 0.1 eV, so beside a steep edge they take in its tail."], "caution": "Some of these results are doubtful; see the notes after them.", "values": {"filled_shells": {"Zn 3d": {"electrons_per_atom": 9.9, "centre_eV": -7.89, "lower_mark_eV": -8.3, "upper_mark_eV": -7.5}, "Al 3p": {"electrons_per_atom": 2.6, "centre_eV": -4.35, "lower_mark_eV": -8.7, "upper_mark_eV": -0.9}}, "states_at_the_fermi_level_per_eV_per_atom": 0.29, "mean_states_per_eV_per_atom_in_ranges_from_the_fermi_level": {"−1.5 to 0 eV": 0.32, "−0.3 to 0 eV": 0.3, "0 to 0.3 eV": 0.32, "0 to 1.5 eV": 0.35}, "shares_at_the_fermi_level_percent": {"Al 3p": 48, "Zn 3d": 2, "the rest": 51}, "states_at_the_fermi_level_per_eV_per_atom_of_its_element": {"Zn 3d": 0.011, "Al 3p": 0.25}}, "structure": {"cell": {"a": 9.732}, "sites": [["Zn", "2a", 0, 0, 0], ["Zn", "24g", 0.1357, 0.1357, 0.445], ["Al", "8c", 0.1693, 0.1693, 0.1693], ["Al", "24g", 0.0981, 0.0981, 0.7089]], "relaxed_in": "r²SCAN", "starting_structure": "a guess, made by putting other elements into another crystal's structure, and relaxing or resizing it with learned potentials"}, "ground_state": {"method": "r²SCAN", "program": "our DFT code", "energy_above_hull_meV_per_atom": 96, "magnetic_order": "none"}, "notes_on_the_results": {"notes": ["Within 1.5 eV of the Fermi level the density of states, per eV and atom and averaged over about 0.1 eV, is highest (0.40) at +0.85 eV. Within 1.5 eV of the Fermi level it is lowest (0.29) at the Fermi level.", "The rest of the states lies in shells that aren't named, such as most elements' outer s, or in no orbital, as between the atoms. At the Fermi level it is so large that the named shells are a poor description. Most metals' empty p shells aren't projected on, so their neighbours' counts and shares take in part of that weight."]}, "run_times": {"this_property": ["Our DFT code, r²SCAN single point with density of states (29 atoms, 5×5×5 k-mesh, 10×10×10 k-mesh for the density of states): 36 s on 16 vCPUs (AMD EPYC)."]}}